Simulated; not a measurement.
{"film": "amorphous In–Ga–Zn oxide (In:Ga:Zn = 3:1:1)", "defect": "an added O₂ molecule", "method": "Plane-wave PAW DFT in our DFT code, at the one k-point (¼, ¼, ¼) and at the film's own fixed lattice. r²SCAN found the structures, with the middle of a smooth cutoff at 330 eV in the searches and then at 540 eV. HSE06, DD-PBE0 and HISS are single points at those structures, at 510 eV. DD-PBE0 has 1/ε∞ = 0.26 of exact exchange, by the film's calculated ε∞, and HISS is a double range-separated hybrid. An even number of electrons was relaxed without spin, and then tested for a lower magnetic state in r²SCAN, but not in the hybrids. \"HSE06, relaxed\" is no single point, but has each structure converged again in HSE06. At each charge DFT relaxed starting structures about the site. Where a first round of those gave a form of the wanted sort, with an even number of electrons, a learned potential proposed more. The lowest form of that sort was taken, which needn't be the lowest in the cell. Where hops were searched, it then settled, step by step, into any lower minimum that it reaches with its charge kept, either over less than 0.2 eV or, if that minimum is no hop away, by a way no higher than its lowest hop. The film wasn't annealed about it. The two added O stay bonded: as a molecule at 0, a superoxide at −1 and a peroxide at −2. Unlike other even forms, the molecule was relaxed with spin, as a triplet, and has to keep at least 1.4 of its spin of 2 on its own atoms. Two separate added O may lie lower, and so may the charge −4, as two oxide ions. The first starts lay within about 3.5 Å of the chosen O, and were followed wherever they relaxed to. No dispersion correction was added, which would lower a molecule's energy in the film. Its turning and rattling are treated as harmonic vibrations, which is crude in a wide void. A formation energy has the Fermi level at the same method's conduction edge, counts O from ½O₂ at rest, and has Kumagai and Oba's correction for a charge's images. A level (q/q′) is the Fermi level at which those charges' lowest forms tie. Unless they say otherwise, levels are counted from the same method's conduction edge in the perfect cell, with its atoms at rest, so a positive one is in the band. The valence edge is that cell's highest filled level, and a level under it means that the holes would rather be in the band. Two charges' forms may lie at different places, and what is calculated from both then includes the energy of that move. A site that has no such form, as one that traps nothing, has no value. Two sites that lead to one form count once. Each quantity is over the sites that have it in all the methods shown, if there are at least four, and a method that lacks over a fifth of its sites isn't shown. Any groups are by the metals about the defect's anion, or for a level or a filling about the O that was taken out.", "film's_making": "The film is modelled by 8 cubic, periodic and stoichiometric cells of 168 atoms, with no surface and no hydrogen of their own. A learned potential cooled each from a melt, at 10 K/ps from 1,900 to 700 K, at no pressure. r²SCAN relaxed the cells to zero pressure, though a cube keeps a shear stress of about 1 GPa, and aged them: it put a vacancy (neutral, and +2) or a proton at each O, or a hydride beside each metal atom, relaxed, undid that and relaxed again, and kept any form that was over 0.04 eV lower with no O–O or metal–metal bond. A wider search can still find lower ones. A sputtered or ALD film isn't made so, and its structure may differ.", "known_errors": {"levels": "At 30 sites of ten such defects in three compositions, r²SCAN's search was repeated with up to twice the starts and other random shakes. Of their 55 forms, 51 kept their energy within 0.05 eV. The other four differed by 0.3 to 0.5 eV (20 to 35% of r²SCAN's mean gap), two each way, so a search can miss a lower form. In cells four times as large, relaxed again in r²SCAN at the lower cutoff and with no new search, 55 formation energies moved by 0.13 eV, and 39 levels by 0.12 (root mean squares; both about 9% of that gap). Those of charged added O, of two holes and of two trapped electrons moved by up to 0.5. At the same structures, 16 r²SCAN levels differed in VASP by 0.04 eV, and 47 formation energies by 0.08 (root mean squares; 3 and 6% of that gap). From each method's conduction edge, 27 two-electron levels of added O, and of N, F or Cl in an O's place, lay on average 0.60 eV higher in r²SCAN than in the RPA with G₀W₀'s edge, and 0.42 higher in HSE06 (20 and 14% of G₀W₀'s gap). DD-PBE0's and HISS's differed from the RPA's by 2 and 4% of it (root mean squares)."}, "lab_check": {"levels": "No energy or level of this defect in an amorphous film was compared with a measurement, so those and their trends with composition are unchecked. We found no sound measured energy of a peroxide of In, Ga or Zn. In crystals, the enthalpies of making Li₂O₂, SrO₂ and BaO₂ from their metals' oxides and O₂ were compared with measured ones, at 298 K and with r²SCAN's harmonic modes. HSE06's were too high by 0.29 eV for each added O (a root mean square; 49% of their size), which misses our bar of 0.2 eV, DD-PBE0's by 49%, HISS's by 41% and r²SCAN's by 27%. HSE06's changes between metals were off by 17% of the measured changes, within our bar of 50%. HSE06's gap of amorphous InGaZnO₄ is 21% under measured ones, and DD-PBE0's and HISS's are 8 to 9% over."}, "density_g/cm³": 6.27, "sites": "8 in 8 cells, each an O that was chosen beside its cell's widest void", "of_which_are_in_a_lower_form_of_their_cell,_to_which_the_defect_led,_and_needn't_be_typical": 1, "of_which_had_their_hops_searched,_and_so_could_settle_lower": 8, "mean_gap_eV": {"r²SCAN": 1.15, "HSE06": 2.21, "DD-PBE0": 3.0, "HISS": 3.12, "HSE06, relaxed": 2.29}, "sites_with_a_form_from_r²SCAN's_search,_by_charge": {"0": 8, "−1": 8, "−2": 8}, "sites_with_both_even_charges,_by_the_stablest_at_the_conduction_edge": {"r²SCAN": {"−1": 4, "0": 2, "−2": 2}, "HSE06": {"−1": 4, "−2": 3, "0": 1}, "DD-PBE0": {"−2": 8}, "HISS": {"−2": 8}, "HSE06, relaxed": {"−2": 5, "−1": 3}}, "the level (0/−2) from the conduction edge, in eV": {"sites": 8, "mean": {"r²SCAN": -0.07, "HSE06": -0.21, "DD-PBE0": -0.55, "HISS": -0.64, "HSE06, relaxed": -0.24}, "standard_deviation": {"r²SCAN": 0.14, "HSE06": 0.2, "DD-PBE0": 0.2, "HISS": 0.24, "HSE06, relaxed": 0.19}, "least": {"r²SCAN": -0.34, "HSE06": -0.54, "DD-PBE0": -0.88, "HISS": -0.98, "HSE06, relaxed": -0.56}, "most": {"r²SCAN": 0.08, "HSE06": 0.01, "DD-PBE0": -0.33, "HISS": -0.37, "HSE06, relaxed": -0.02}}, "the level (0/−1) from the conduction edge, in eV": {"sites": 8, "mean": {"r²SCAN": -0.15, "HSE06": -0.31, "DD-PBE0": -0.66, "HISS": -0.79, "HSE06, relaxed": -0.35}, "standard_deviation": {"r²SCAN": 0.21, "HSE06": 0.28, "DD-PBE0": 0.28, "HISS": 0.34, "HSE06, relaxed": 0.27}, "least": {"r²SCAN": -0.39, "HSE06": -0.68, "DD-PBE0": -1.03, "HISS": -1.29, "HSE06, relaxed": -0.72}, "most": {"r²SCAN": 0.22, "HSE06": 0.19, "DD-PBE0": -0.16, "HISS": -0.2, "HSE06, relaxed": 0.14}}, "the level (−1/−2) from the conduction edge, in eV": {"sites": 8, "mean": {"r²SCAN": 0.01, "HSE06": -0.1, "DD-PBE0": -0.44, "HISS": -0.5, "HSE06, relaxed": -0.14}, "standard_deviation": {"r²SCAN": 0.18, "HSE06": 0.27, "DD-PBE0": 0.27, "HISS": 0.32, "HSE06, relaxed": 0.27}, "least": {"r²SCAN": -0.39, "HSE06": -0.71, "DD-PBE0": -1.04, "HISS": -1.17, "HSE06, relaxed": -0.74}, "most": {"r²SCAN": 0.19, "HSE06": 0.14, "DD-PBE0": -0.2, "HISS": -0.23, "HSE06, relaxed": 0.11}}, "the correlation energy U, which is the second electron's level less the first's, in eV": {"sites": 8, "mean": {"r²SCAN": 0.15, "HSE06": 0.21, "DD-PBE0": 0.22, "HISS": 0.28, "HSE06, relaxed": 0.21}, "standard_deviation": {"r²SCAN": 0.27, "HSE06": 0.38, "DD-PBE0": 0.38, "HISS": 0.45, "HSE06, relaxed": 0.38}, "least": {"r²SCAN": -0.27, "HSE06": -0.36, "DD-PBE0": -0.35, "HISS": -0.39, "HSE06, relaxed": -0.34}, "most": {"r²SCAN": 0.46, "HSE06": 0.56, "DD-PBE0": 0.57, "HISS": 0.69, "HSE06, relaxed": 0.58}}, "the formation energy at charge 0, in eV": {"sites": 8, "mean": {"r²SCAN": 0.53, "HSE06": 0.96, "DD-PBE0": 0.94, "HISS": 0.87, "HSE06, relaxed": 0.95}, "standard_deviation": {"r²SCAN": 0.27, "HSE06": 0.31, "DD-PBE0": 0.3, "HISS": 0.31, "HSE06, relaxed": 0.31}, "least": {"r²SCAN": 0.01, "HSE06": 0.39, "DD-PBE0": 0.38, "HISS": 0.32, "HSE06, relaxed": 0.37}, "most": {"r²SCAN": 0.82, "HSE06": 1.27, "DD-PBE0": 1.25, "HISS": 1.18, "HSE06, relaxed": 1.25}}, "the formation energy at charge −1, in eV": {"sites": 8, "mean": {"r²SCAN": 0.38, "HSE06": 0.64, "DD-PBE0": 0.28, "HISS": 0.08, "HSE06, relaxed": 0.6}, "standard_deviation": {"r²SCAN": 0.32, "HSE06": 0.35, "DD-PBE0": 0.35, "HISS": 0.37, "HSE06, relaxed": 0.35}, "least": {"r²SCAN": -0.28, "HSE06": -0.04, "DD-PBE0": -0.4, "HISS": -0.59, "HSE06, relaxed": -0.09}, "most": {"r²SCAN": 0.72, "HSE06": 1.09, "DD-PBE0": 0.73, "HISS": 0.59, "HSE06, relaxed": 1.03}}, "the formation energy at charge −2, in eV": {"sites": 8, "mean": {"r²SCAN": 0.39, "HSE06": 0.54, "DD-PBE0": -0.16, "HISS": -0.42, "HSE06, relaxed": 0.46}, "standard_deviation": {"r²SCAN": 0.31, "HSE06": 0.36, "DD-PBE0": 0.35, "HISS": 0.38, "HSE06, relaxed": 0.35}, "least": {"r²SCAN": -0.11, "HSE06": 0.06, "DD-PBE0": -0.63, "HISS": -0.88, "HSE06, relaxed": -0.03}, "most": {"r²SCAN": 0.84, "HSE06": 1.02, "DD-PBE0": 0.32, "HISS": 0.04, "HSE06, relaxed": 0.95}}}